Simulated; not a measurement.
{"material": "amorphous Ta₆₂Zr₂₇Si₆Ba₅ oxide", "nominal_atomic_percent": {"Ba": 1.53, "O": 69.33, "Si": 1.84, "Ta": 19.02, "Zr": 8.28}, "how_its_cells_were_made": "The learned potential PET-MAD-S 1.6 cooled 6 melts of about 100 atoms (starting temperature 4100 to 4500 K) at 91 to 98 K/ps, with its pressure corrected to DFT's, to 45% of their starting temperature, and then to 300 K in a few ps. VASP, in r²SCAN+rVV10 without spin, then relaxed each glass's atoms and volume at 0 K. Springs kept the hot anions from pairing. So fast a quench leaves more disorder than a real glass has, and the composition may really crystallise or unmix.", "cell": "Number 6 of 6. One cell's values scatter about the glass's.", "atoms_in_the_cell": {"Ba": 1, "O": 71, "Si": 2, "Ta": 20, "Zr": 8}, "structure": {"method": "A learned potential's quench, last relaxed in r²SCAN+rVV10 by our DFT code.", "cubic_cell_side_angstrom": 11.27, "positions_angstrom": {"Ba": [[0.8, 3.36, 6.5]], "O": [[10.09, 4.89, 2.89], [3.04, 7.5, 2.3], [7.82, 1.49, 11.23], [1.27, 5.38, 2.31], [3.38, 6.65, 5.11], [3.25, 9.28, 5.68], [8.1, 6.14, 5.12], [5.45, 9.56, 6.33], [10.81, 3.56, 0.76], [7.11, 11.19, 8.51], [0.52, 7.37, 0.74], [4.89, 9.7, 9.62], [1.37, 2.79, 9.09], [9.92, 4.03, 5.19], [6.56, 0.82, 2.58], [10.71, 1.03, 10.61], [2.35, 11.23, 4.63], [10.93, 7.79, 9.22], [5.33, 5.57, 1.0], [8.92, 0.25, 6.35], [3.85, 7.81, 7.91], [8.02, 2.36, 4.27], [4.29, 1.45, 4.23], [11.09, 10.39, 5.51], [9.36, 10.08, 10.06], [9.65, 7.48, 3.56], [7.62, 8.69, 8.19], [5.89, 3.32, 2.89], [9.49, 6.4, 0.57], [10.74, 1.61, 4.91], [6.57, 3.24, 8.68], [5.79, 7.06, 10.03], [5.46, 2.87, 0.34], [11.22, 0.93, 7.48], [9.15, 3.23, 9.63], [6.28, 0.36, 5.33], [4.56, 1.41, 9.45], [0.61, 6.04, 5.0], [5.74, 7.71, 4.36], [0.65, 5.18, 10.58], [8.48, 3.17, 1.7], [6.67, 10.5, 0.11], [10.11, 1.22, 1.79], [5.92, 6.63, 6.81], [1.29, 1.31, 2.57], [2.01, 10.44, 1.92], [3.42, 2.45, 2.12], [2.22, 11.12, 8.85], [4.47, 10.4, 3.46], [1.3, 5.54, 7.97], [7.17, 6.67, 2.44], [3.89, 5.1, 2.94], [3.02, 4.02, 11.22], [4.13, 0.99, 6.87], [4.22, 0.13, 1.11], [11.19, 9.77, 0.86], [2.27, 3.87, 4.63], [8.03, 8.17, 10.87], [1.11, 8.37, 6.63], [1.78, 0.78, 11.08], [1.11, 8.65, 3.49], [8.03, 8.66, 5.67], [7.54, 9.45, 2.92], [3.66, 3.83, 8.3], [10.02, 6.66, 6.68], [5.7, 2.99, 6.11], [3.03, 6.36, 9.97], [8.17, 5.36, 8.3], [5.42, 8.28, 1.28], [2.86, 8.89, 11.09], [7.43, 4.73, 10.75]], "Si": [[10.45, 0.5, 6.05], [7.8, 4.14, 9.29]], "Ta": [[0.86, 1.04, 9.21], [6.84, 2.24, 1.44], [2.21, 4.72, 9.66], [6.14, 2.17, 4.51], [1.83, 8.58, 1.43], [4.32, 11.01, 5.45], [9.98, 5.83, 4.62], [4.27, 3.94, 1.37], [7.54, 9.9, 9.82], [1.42, 9.53, 5.04], [3.17, 0.68, 2.75], [0.46, 0.35, 1.17], [9.49, 2.38, 0.04], [4.21, 7.9, 9.76], [4.93, 2.55, 7.98], [4.6, 7.74, 6.11], [2.23, 5.51, 3.98], [11.08, 5.42, 1.09], [7.82, 7.89, 3.87], [0.29, 7.08, 7.63]], "Zr": [[4.99, 6.86, 2.63], [3.72, 11.16, 10.36], [7.85, 6.92, 7.1], [7.37, 10.34, 6.7], [5.9, 10.14, 1.93], [10.09, 8.35, 11.0], [7.14, 6.48, 0.34], [9.75, 2.79, 3.52]]}}, "density": {"method": "The volume that VASP's r²SCAN+rVV10 gave after the learned potential's quench.", "known_error": "It was 4% from the measured density (root mean square) in 45 oxide glasses and dense films.", "g_per_cm3": 6.59}, "thermal_conductivity": {"method": "Calculated by the harmonic theory of Allen and Feldman, in r²SCAN+rVV10 without spin, by our plane-wave PAW DFT code. That relaxed the cell's atoms again at its volume, to 0.003 eV/Å, and found its force constants by perturbation theory, at 500 eV and Γ. They were interpolated to 4×4×4 wavevectors, with the long-ranged forces of the Born charges. A mode's diffusivity sums its couplings to the others by the heat flux, and we gave that sum's delta function a Gaussian's standard deviation of 1.1 meV, which is four spacings of the lower half of the modes. The modes have Bose–Einstein statistics, and the structure is frozen at every temperature. Anharmonicity, the long free paths of sound waves, any electrons' heat and a film's interfaces are left out.", "known_error": "It usually reads low, and it failed its check on films. For about 55 bulk oxide glasses at room temperature, it gave a median 0.8 of the measured value, and 0.65 to 1.1 for eight in ten. About a quarter of those were measured as diffusivities, which we multiplied by our own heat capacities. For 19 oxide and nitride films the median was 0.8 too, but that range was 0.5 to 1.6, and it predicted the changes between one laboratory's films no better than assuming none. In–Zn and In–Ga–Zn oxides read 0.45 to 0.75, and no oxide of Hf or Zr could be checked. Other temperatures are nearly unchecked, and the cold values can be much lower still, as Si₃N₄'s was at 100 K.", "at_300_k_w_per_m_k": 0.66, "along_x_y_and_z_at_300_k_w_per_m_k": [0.687, 0.616, 0.678], "by_temperature_w_per_m_k": {"100 K": 0.341, "150 K": 0.463, "200 K": 0.55, "250 K": 0.614, "300 K": 0.66, "400 K": 0.721, "500 K": 0.757, "600 K": 0.779}}, "dielectric_response": {"method": "Perturbation theory in r²SCAN+rVV10 by our DFT code, on a shifted 2×2×2 mesh, with the ions' part from the harmonic modes at Γ. One soft mode can dominate that part in a cell.", "known_error": "These weren't themselves checked against measurements. In 356 oxide cells both constants were a median 2% above those of a method in VASP, whose static constant erred by about 25% against measured oxides. That one was 1.6 to 1.8 times too high for five of nine films with much La or Zr, and only 0.4 to 0.6 of the four highest measured constants, those of Nb₂O₅, SrTa₂O₆, LaLuO₃ and a bismuth borate.", "electronic_dielectric_constant": 4.09, "static_dielectric_constant": 15.8, "mean_born_charges_e": {"Ba": 2.83, "O": -2.43, "Si": 4.31, "Ta": 5.95, "Zr": 5.21}}, "run_times": ["r²SCAN+rVV10 relaxation, perturbation theory with a field and Allen–Feldman sums in our DFT code (102 atoms): 631 s on 16 vCPUs (AMD EPYC)."]}